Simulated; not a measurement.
{"material": "amorphous As₄₁Ge₂₈Te₂₄Se₇", "nominal_atomic_percent": {"As": 41.0, "Ge": 28.0, "Se": 7.0, "Te": 24.0}, "how_its_cells_were_made": "A learned potential (a NEP) cooled 6 melts of about 100 atoms (starting temperature 1200 K) at 0.7 K/ps, under 0.3 GPa, and another, PET-MAD, annealed them. VASP, in r²SCAN+rVV10 without spin, then relaxed each glass's atoms and volume at 0 K. The melts were cooled under a load, which was chosen to bring six trial glasses near their measured densities. So fast a quench leaves more disorder than a real glass has, and the composition may really crystallise or unmix.", "cells": 6, "density": {"method": "The volume that VASP's r²SCAN+rVV10 gave after the learned potential's quench.", "known_error": "It was about 4% under the measured density in 32 chalcogenide glasses and films.", "g_per_cm3": 5.14}, "thermal_conductivity": {"method": "Calculated by the harmonic theory of Allen and Feldman, in r²SCAN+rVV10 without spin, by our plane-wave PAW DFT code. That relaxed each cell's atoms again at its volume, to 0.003 eV/Å, and found its force constants by perturbation theory, at 300 eV and Γ. They were interpolated to 4×4×4 wavevectors, with the long-ranged forces of the Born charges. Those forces are left out in cells 1, 2, 5 and 6, where the filled and empty levels at that k-point, which may be a defect's, lie within 0.5 eV, and the levels there are smeared by 0.05 eV. A mode's diffusivity sums its couplings to the others by the heat flux, and we gave that sum's delta function a Gaussian's standard deviation of 0.39 to 0.44 meV, which is four spacings of the lower half of the modes. The modes have Bose–Einstein statistics, and the structure is frozen at every temperature. Anharmonicity, the long free paths of sound waves, any electrons' heat and a film's interfaces are left out.", "known_error": "It usually reads low, and it failed its check on changes. For about 35 chalcogenide glasses and films at room temperature, it gave a median of about 0.75 of the measured value, and 0.6 to 1.15 for eight in ten. Most bulk selenides read about 0.7, as did Ge₂Sb₂Te₅, the best-measured film, while one laboratory's films and two Te-rich glasses mostly read high. It followed the changes among bulk Ge–Ga–Se glasses, but among like tellurides it did worse than assuming none. Other temperatures are unchecked, and many such glasses soften or crystallise below 600 K.", "numerical_tests": "In tests on about ten chalcogenide cells, another k-point moved the value at 300 K by up to 4%, and the recommended 500 eV by about 1% at most. Leaving out the Born charges' forces lowered it by 2 to 6%. VASP's force constants, with our own sum, gave 7% more in one cell. Twice the atoms moved GeSe₂'s by −1 ± 3%.", "at_300_k_w_per_m_k": 0.166, "its_standard_error_over_the_cells": 0.002, "by_cell_at_300_k_w_per_m_k": {"1": 0.175, "2": 0.171, "3": 0.162, "4": 0.161, "5": 0.165, "6": 0.161}, "thermal_diffusivity_at_300_k_mm2_per_s": 0.118, "by_temperature_w_per_m_k": {"100 K": 0.15, "150 K": 0.159, "200 K": 0.163, "250 K": 0.165, "300 K": 0.166, "400 K": 0.167, "500 K": 0.167, "600 K": 0.168}}, "minimum_thermal_conductivity": {"method": "Cahill and Pohl's formula, for comparison, with the speeds of sound from Voigt's averages of VASP's r²SCAN+rVV10 elastic constants. For those a learned potential proposed how the ions follow a strain.", "known_error": "It reads high. For about 35 chalcogenides, the value at 300 K was a median 1.3 times the measured one, and 1.1 to 2.1 for eight in ten. Such cells' Young's moduli average about 14% under the measured ones, so the speeds are probably a little low.", "longitudinal_and_transverse_speeds_km_per_s": [2.71, 1.52], "at_300_k_w_per_m_k": 0.34, "at_high_temperature_w_per_m_k": 0.35}, "thermodynamics": {"method": "Our harmonic sums over the same r²SCAN+rVV10 modes of our DFT code, at constant volume.", "known_error": "They weren't checked against measurements. They leave out anharmonicity, expansion, the glass transition and the configurational entropy.", "heat_capacity_j_per_g_k": {"100 K": 0.203, "150 K": 0.241, "200 K": 0.258, "250 K": 0.268, "300 K": 0.273, "400 K": 0.279, "500 K": 0.281, "600 K": 0.283}, "vibrational_entropy_at_300_k_j_per_k_and_mole_of_atoms": 41.0, "zero_point_energy_mev_per_atom": 25.7}, "vibrations": {"method": "Our sums over the same harmonic r²SCAN+rVV10 modes and Allen–Feldman diffusivities of our DFT code, with the cells pooled. A participation ratio is 1 where all atoms share a mode's energy equally.", "known_error": "They weren't checked against measurements. In four cells of various glasses, VASP's wavenumbers agreed within about 5 cm⁻¹ (root mean square). So small a cell describes the lowest band poorly, and overstates a localised mode's participation ratio.", "columns": ["per cent of the modes", "their mean diffusivity in mm²/s", "per cent of the conductivity at 300 K", "their mean participation ratio at Γ", "per cent of the infrared intensity at Γ, by the Born charges of cells 3 and 4"], "by_wavenumber_per_cm": {"0 to 20": [1.5, 0.618, 8.0, 0.22, 0.2], "20 to 40": [7.3, 0.327, 21.1, 0.37, 2.5], "40 to 60": [11.1, 0.239, 23.3, 0.41, 4.4], "60 to 80": [11.8, 0.183, 19.0, 0.46, 5.7], "80 to 100": [10.2, 0.132, 11.7, 0.46, 5.7], "100 to 120": [7.1, 0.087, 5.4, 0.37, 8.5], "120 to 140": [4.9, 0.048, 2.0, 0.23, 7.2], "140 to 160": [5.0, 0.036, 1.6, 0.17, 11.2], "160 to 180": [4.9, 0.029, 1.2, 0.14, 6.9], "180 to 200": [6.1, 0.022, 1.1, 0.15, 9.1], "200 to 220": [8.2, 0.027, 1.8, 0.18, 10.2], "220 to 240": [9.1, 0.027, 2.0, 0.18, 11.5], "240 to 260": [8.5, 0.023, 1.5, 0.16, 10.7], "260 to 280": [3.4, 0.01, 0.3, 0.07, 5.7], "280 to 300": [0.9, 0.001, 0.0, 0.03, 0.7]}}, "run_times": ["r²SCAN+rVV10 relaxation, perturbation theory and Allen–Feldman sums in our DFT code, 4 runs (97 to 103 atoms): 775 to 1,207 s each on 16 vCPUs (AMD EPYC).", "r²SCAN+rVV10 relaxation, perturbation theory with a field and Allen–Feldman sums in our DFT code, 2 runs (97 to 103 atoms): 973 to 1,108 s each on 16 vCPUs (AMD EPYC)."]}